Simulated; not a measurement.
{"formula": "Cd2TeS", "space_group": "P3m1", "property": "second-order optical susceptibility", "method": {"name": "r²SCAN perturbation theory to third order, for the electrons at low frequency with the ions held, on the structure from r²SCAN+rVV10", "program": "The DFT code, with our own scripts for the figures over directions", "known_error": "The error of these figures isn't known, since our tests against measurement counted no such run."}, "notes": ["The response has local fields but no excitons, and keeps r²SCAN's own gap, which is about 0.5 eV on its k-mesh, though a mesh can miss the band edges.", "If spin–orbit coupling, which this response leaves out, makes the real gap narrower than r²SCAN's is without it, the electrons' response is probably larger, and if it closes or inverts the gap these values don't hold.", "The remaining notes are on the crystal's structure and ground state.", "The ground state's two gaps alone don't show whether spin–orbit coupling has inverted the bands.", "With spin–orbit coupling a gap in r²SCAN+rVV10 is usually too narrow, unless the bands are inverted, so it needn't be nearer the real one than the gap without."], "caution": "Some of these results are doubtful; see the notes after them.", "structure": {"cell": {"a": 4.366, "c": 7.169}, "sites": [["Cd", "1a", 0, 0, 0], ["Cd", "1b", "1/3", "2/3", 0.447], ["Te", "1a", 0, 0, 0.6059], ["S", "1b", "1/3", "2/3", 0.0943]], "relaxed_in": "r²SCAN+rVV10", "starting_structure": "a calculated one from the Materials Project"}, "values": {"powder_d_pm_per_V": null, "largest_d_with_pump_and_harmonic_polarised_alike_pm_per_V": null}, "ground_state": {"method": "r²SCAN+rVV10", "program": "dft", "energy_above_hull_meV_per_atom": 52, "magnetic_order": "none"}, "notes_on_the_results": {"notes": ["This run failed a check, so its figures are only in these notes, as calculated, and aren't given as values. In r²SCAN+rVV10 the least direct gap is only 0.45 eV, under our limit of 0.7 eV, below which a response of third order depends strongly on the gap, and may not be converged.", "d = χ⁽²⁾/2 in pm/V, with x along a and z along c: d₃₃ = −65.8, d₂₂ = −57.8, d₃₁ = −33.0, and symmetry gives the rest.", "Kurtz and Perry's root mean square over orientations, as for a powder, is 62.9 pm/V. With the pump and its harmonic polarised alike, d reaches 82.9 pm/V, at θ = 60° from z and φ = −30° from x.", "The electrons' refractive index at low frequency is 2.585 for light polarised across c and 2.585 along it. Miller's ratio, the powder's d over the cube of the mean susceptibility of 5.68, is 0.343 pm/V. The run bounds its own numerical error at 0.06 pm/V in an entry of d.", "The remaining notes are on the crystal's structure and ground state.", "Another structure of this formula, one from Alexandria in space group I-42d, lies 33 meV per atom below the crystal.", "In r²SCAN+rVV10, a gap as narrow as this crystal's is often half the real one, or less."]}, "run_times": {"this_property": ["r²SCAN DFPT Raman tensors and χ⁽²⁾ with their ground state (4 atoms, 144 k-points, 600-point k-mesh for the density and further k-points of its own for the field's response): 2.4 min on 16 vCPUs (Intel Xeon)."]}}